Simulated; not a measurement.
{"formula": "PdH", "space_group": "Fm-3m", "property": "relaxed structure and ground state", "method": {"name": "vdW-DF-cx", "program": "VASP 6.6.1", "in_general": "The crystal is relaxed with density functional theory in VASP, a plane-wave PAW code, using vdW-DF-cx, a nonlocal van der Waals functional, with spin. DFT starts from a learned potential's guess (PET-MAD or PET-OMat) where that lies near the starting structure, and from the starting structure too where the guess goes far. A few collinear magnetic orders are tried wherever a moment survives, and the relaxation keeps the starting symmetry unless such an order lowers it. All this is at 0 K, for perfectly ordered crystals, without zero-point energy, spin–orbit coupling or a Hubbard U. VASP gives the energies, forces and stresses, and our own optimiser moves the atoms and the cell, with the stress corrected for the finite cutoff."}, "values": {"volume_Å3_per_atom": 8.51, "density_g_per_cm3": 10.48, "formation_energy_eV_per_atom": -0.076, "band_gap_eV": 0.0, "magnetic_order": "none"}, "structure": {"cell": {"a": 4.084}, "sites": [["Pd", "4a", 0, 0, 0], ["H", "4b", 0.5, 0.5, 0.5]], "relaxed_in": "vdW-DF-cx", "starting_structure": "a measured one from the Crystallography Open Database", "before_relaxation": {"space_group": "Fm-3m", "cell": {"a": 4.085}, "sites": [["Pd", "4a", 0, 0, 0], ["H", "4b", 0.5, 0.5, 0.5]]}}, "measured": ["Measured at an unlisted temperature: a = 4.085 Å (Schirber and Morosin, Physical Review B 12, 117, 1975; COD 1539199). The relaxed volume is 0.1% smaller."], "notes_on_the_results": {"notes": ["Relaxed PdH: space group Fm-3m, 2 atoms in the primitive cell, 8.51 Å³ per atom, 10.48 g/cm³", "Neighbours: Pd has 6 H at 2.04 Å and 12 Pd at 2.89 Å [PdH₆ octahedron]. H has 6 Pd at 2.04 Å.", "Formation energy: −0.076 eV per atom, from fcc Pd (space group Fm-3m) and H₂ molecules.", "Magnetism: no moments. No lower state came from starting with parallel spins.", "Band gap (vdW-DF-cx): none, so it is a metal. The density of states at the Fermi level, averaged over about 0.1 eV, is 0.24 per eV per atom."]}, "run_times": {"this_calculation": ["VASP, vdW-DF-cx single point, 3 runs (2 atoms, light settings): from 15 s (7×7×7 k-mesh, spin-polarised) to 20 s (13×13×13 k-mesh) on 16 vCPUs, summing to 50 s.", "The learned potential PET-OMat, finite-difference Hessian to precondition DFT's relaxation, 2 runs (2 atoms): 8 s each on 4 vCPUs (Intel Xeon).", "VASP, vdW-DF-cx relaxation, 2 runs (2 atoms, 3 steps): 25 s (14×14×14 k-mesh) and 38 s (18×18×18 k-mesh) on 16 vCPUs (AMD EPYC).", "VASP, vdW-DF-cx single point with band energies (2 atoms, 14×14×14 k-mesh, bands at 199 k-points): 26 s on 16 vCPUs (Intel Xeon).", "Together these used 38 vCPU-minutes."]}}